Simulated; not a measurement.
{"formula": "K2TlMoCl8", "space_group": "P2/m", "property": "refractive index and optical absorption", "method": {"name": "r²SCAN+U+rVV10 by independent particles, moved to HSE06's gap, without excitons, local fields, phonons or spin–orbit coupling", "program": "dft", "known_error": "We have no test on magnets, and in our tests on 54 other crystals with direct gaps over 1.2 eV, it missed the refractive index measured below the gap by 3% on average."}, "notes": ["In a magnet one shift for all transitions is crude, and those within an ion's own shell, which colour many such crystals, are missing. With Tl, spin–orbit coupling could lower the edge by anything from almost nothing to about 1.2 eV, and no value from this spectrum is corrected for that. If p, d or f levels of Tl form a band edge, spin–orbit coupling mixes them, which can brighten a weak or forbidden transition, though not one that parity forbids, and can shrink the spread between polarisations.", "Spin–orbit coupling, which is left out, may change the gap and this spectrum.", "The onsets share the error of HSE06's gap. In our one test on a magnet of a 4d or 5d metal HSE06's gap was about 2 eV wider than the measured one, and in 44 magnetic insulators of 3d metals it missed by 0.7 eV on average.", "The remaining notes are on the crystal's structure and ground state.", "r²SCAN+U+rVV10 can choose the wrong magnetic order, or give one to a crystal that really has none."], "caution": "Some of these results are doubtful; see the notes after them.", "structure": {"cell": {"a": 6.183, "b": 7.894, "c": 7.028, "beta": 90.89}, "sites": [["K", "2i", 0, 0.258, 0], ["Tl", "1g", 0.5, 0, 0.5], ["Mo", "1h", 0.5, 0.5, 0.5], ["Cl", "2m", 0.2988, 0, 0.1927], ["Cl", "2n", 0.3015, 0.5, 0.1976], ["Cl", "4o", 0.2625, 0.2683, 0.6198]], "relaxed_in": "r²SCAN+U+rVV10 (U = 2.7 eV on Mo)", "starting_structure": "a calculated one from the Alexandria database"}, "values": {"refractive_index_at_long_wavelengths": 1.87, "electronic_permittivity": 3.5, "refractive_index_at_589_nm": 1.92, "refractive_index_at_589_nm_by_polarisation": {"at 21° from a": 1.75, "at 22° from c": 1.95, "along b": 2.06}, "birefringence_at_long_wavelengths": 0.135, "birefringence_at_589_nm": 0.313, "abbe_number": null, "onset_of_direct_absorption_at_1_per_μm_eV": 1.78, "onset_above_band_gap_eV": 0.09, "onset_of_direct_absorption_at_10_per_μm_eV": 2.52, "direct_absorption_at_589_nm_per_μm": 1.1, "efficiency_of_an_ideal_solar_cell_0.5_μm_thick_by_direct_absorption_percent": 14.5}, "ground_state": {"method": "r²SCAN+U+rVV10", "program": "dft", "energy_above_hull_meV_per_atom": 63, "magnetic_order": "antiferromagnetic"}, "notes_on_the_results": {"notes": ["Every transition is moved up by 0.16 eV, which makes the least direct gap 1.75 eV, as in HSE06. The band gap in HSE06 is 1.70 eV, and without phonons nothing is absorbed between the two.", "The transition across r²SCAN+U+rVV10's least direct gap is forbidden or nearly so: its Kane energy 2|p|²/m is under 0.01 eV. No transition at that point up to 3.0 eV higher has a mean Kane energy of 1 eV.", "Some polarisation reaches 1 per μm at 1.76 eV, but from 2.13 to 2.46 eV none does, and only at 2.83 eV do they all. The first polarisation lies nearly perpendicular to the bc plane and the last at 8° from c, 88° apart. In between, the strongest absorption falls back to 0.00 per μm, at 2.38 eV.", "Up to 9 eV, the mean ε₂, smoothed by 0.1 eV, has 6 peaks, of which the lowest in energy and the most prominent are 0.94 at 2.8 eV, 3.9 at 5.5 eV, 2.5 at 6.6 eV and 2.6 at 7.6 eV.", "Light of 589 nm lies above the direct gap, so the index there is the real part of a complex one, which we haven't tested and which can change fast with the wavelength. The mean index rises by 0.0943 from 656 to 486 nm, for an Abbe number of 9.8, which doesn't count, since the crystal absorbs at or near those wavelengths.", "Sunlight (AM1.5G) offers 22.6 mA/cm² above the band gap of 1.70 eV, of which a film 500 nm thick on a mirror, with no reflection at its front, absorbs 11.4 by direct transitions. With only the radiative loss of a perfect absorber with that gap, a film's efficiency would be 14.5%.", "A weaker band lies below the main absorption, and the onset at 1 per μm may be either's.", "The remaining notes are on the crystal's structure and ground state.", "The crystal's relaxation moved far from the starting structure.", "The gap in r²SCAN+U+rVV10 may be too narrow, but a U on Mo or W can also open a gap in a crystal that is really a metal."]}, "run_times": {"this_property": ["HSE06 single point with band energies (24 atoms, 12 k-points, bands at 3 k-points, spin-polarised): 53 s on 32 vCPUs (Intel Xeon).", "PBEsol+U single point (24 atoms, 4 k-points, spin-polarised): 11 s on 4 vCPUs (Intel Xeon).", "HSE06 single point (24 atoms, 12 k-points, spin-polarised): 35 s on 32 vCPUs (Intel Xeon).", "r²SCAN+U+rVV10 single point with independent-particle optics (24 atoms, 54 k-points, 232 bands, k·p interpolation between the k-points, spin-polarised): 2.9 min on 16 vCPUs (Intel Xeon).", "r²SCAN+U+rVV10 single point with independent-particle optics (24 atoms, 54 k-points, 1 k-point for the optics, 54 empty bands, spin-polarised): 72 s on 16 vCPUs (Intel Xeon).", "Together these used 1.9 vCPU-hours."]}}